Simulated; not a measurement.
{"material": "amorphous SiO₂/largely crystalline HfO₂ with an oxide layer of 75% Sn and 25% Nd", "family": "dipole layers between amorphous silica and largely crystalline hafnia", "design": {"dopant": "Sn", "codopant": "Nd", "share": 25}, "added_cations_1e14_per_cm2": {"Nd": 1.81, "Sn": 5.44}, "method": "Learned potentials made this structure. NEP89 quenched the two films, and PET-MAD relaxed them, and then, with every mass set to 25 u, melted the middle of the stack at 5000 K, held it at 3200 K for 4.5 ps, cooled it to 1400 K in 9 ps and then to 100 K, and relaxed it. r²SCAN in our DFT code at 500 eV (PAW, Γ point, dipole correction) then relaxed it for up to 12 steps, towards 0.12 eV/Å. Atoms tagged 0 stayed where the potentials put them, and those tagged 2 moved as one body. The undoped stacks' and crystalline oxides' values were calculated beforehand in our DFT code, with the same PAW files. A threshold shift is the vacuum step of a blank, which is the same stack with a layer of HfO₂, less this stack's. The learned potential is poor for open 4f shells, so it melted La in place of Nd, and only the DFT relaxation tells the two apart. There Nd is trivalent, with its 4f electrons held in the core, so their levels are left out of the gap.", "check_against_measurements": "This method missed its check: for six elements, differences between mean shifts were 0.32 V off, where 0.25 was allowed and predicting no change gives 0.44. That supports a large change's direction, and not its size. The other quantities are unchecked. No measured shift was compared for Nd. No measured shift was compared for Sn.", "limits": "There is no silicon channel, gate metal or fixed charge, and the layer was put at the interface by hand. The potentials have no explicit long-range electrostatics. PET-MAD's energies favour large dipoles more than r²SCAN's do, so it probably exaggerates differences between layers. The slab's free faces can set its gap. The melt's height is fixed by an assumed volume for each oxide, which the added thickness mostly repeats.", "note": "This is one small glass. Its step scatters from glass to glass by 0.6 to 1.2 V, depending on the layer, so only the mean of many is a prediction. A state's shares are as our DFT code divides it among the atoms, and another division would give other shares.", "caution": "Some of these results are doubtful; see the notes after them.", "zero_of_the_shifts": "The blank only adds HfO₂ to HfO₂, which should shift nothing, yet its vacuum step lies 0.26 ± 0.05 V from that of the stack with no layer, for an unknown cause. So the zero of these shifts is unsure by about that much, and those from the blank were mostly more negative than the measured ones. This layer's mean shift is negative from the blank and positive from the stack with no layer, so the calculation doesn't show which way it moves a threshold.", "threshold_shift_of_all_cells_V": {"mean": -0.174, "standard_error": 0.07, "cells": 122, "mean_from_the_stack_with_no_layer": 0.072}, "r2SCAN": {"vacuum_step_hafnia_less_silica_eV": -0.88, "slab_gap_eV": 2.682, "highest_filled_state_shares": {"O": 0.95, "Si": 0.0, "Hf": 0.02, "Sn": 0.02, "Nd": 0.01}, "lowest_empty_state_shares": {"O": 0.59, "Si": 0.02, "Hf": 0.05, "Sn": 0.34, "Nd": 0.01}, "threshold_shift_V": -0.291, "largest_force_left_eV_per_angstrom": 0.104, "dopants": {"Nd": {"effective_coordination_number": 4.14, "oxygen_bond_angstrom": 2.326, "share_of_its_oxygens_on_Si": 0.33, "share_of_its_oxygens_on_Hf": 0.67}, "Sn": {"effective_coordination_number": 5.15, "oxygen_bond_angstrom": 2.033, "share_of_its_oxygens_on_Si": 0.26, "share_of_its_oxygens_on_Hf": 0.7}}, "Si_O_Si_bridges": 44, "oxygens_on_one_Si": 8, "O_O_bonds": 0}, "structure_from_the_learned_potentials": {"cell_angstrom": [10.5, 10.5, 29.0], "elements": "O O O O O Si Si O O O O O O O Si O O Si O O O Si Si Si Si O O Si O O O Si O Si O O O O O O O Si O O O Si O Si O O Si Si O O Si O Si O O Si Si O O O Si O Si O O Si O Si Hf Hf Hf Hf Hf O O O O Hf O O Hf O Hf Hf Hf O O O O Hf O Hf O O O O O O O O O O O O O O O Hf Hf O Hf O Hf O O O Hf O Hf O O O O Hf O Hf O Hf Hf Hf O O O O O O O O O Hf O O O O Sn Nd O O Sn Sn Sn O O Sn O O O O O Sn O Nd O", "tags": "11101111001111100001111010001011000001101101100001000001001011000110000121212121212221212211122211122221221121121221221211112211111121221221221111111111111111111111111", "positions_angstrom": [[0.014, 6.719, 16.828], [9.689, 8.78, 12.304], [2.096, 4.954, 10.013], [6.349, 4.383, 5.651], [6.81, 8.996, 9.186], [9.625, 7.633, 11.187], [1.918, 6.228, 11.069], [3.121, 3.452, 13.986], [3.03, 7.819, 6.004], [0.044, 4.913, 8.382], [10.412, 0.418, 9.65], [8.433, 0.474, 13.968], [8.197, 6.905, 11.328], [5.156, 5.406, 15.281], [3.75, 0.756, 10.741], [4.617, 9.996, 6.172], [5.6, 1.878, 5.658], [1.66, 4.864, 8.438], [2.139, 3.711, 7.406], [0.325, 6.529, 11.265], [6.937, 9.36, 11.956], [6.486, 3.298, 11.541], [2.472, 8.85, 9.329], [7.954, 4.515, 5.916], [6.765, 6.306, 10.85], [3.749, 8.804, 8.353], [10.024, 2.492, 7.337], [2.183, 3.877, 5.785], [6.215, 2.718, 10.048], [4.959, 3.397, 7.731], [9.818, 1.548, 11.854], [8.875, 1.842, 13.128], [3.728, 3.622, 5.355], [8.817, 10.15, 6.052], [9.662, 0.844, 5.32], [1.021, 2.878, 5.19], [1.15, 9.013, 8.35], [1.305, 8.511, 17.762], [6.552, 6.441, 9.23], [2.187, 6.271, 7.843], [9.609, 2.623, 14.338], [4.115, 2.396, 13.324], [5.723, 0.973, 8.13], [9.598, 8.346, 9.721], [2.5, 7.6, 10.362], [6.803, 7.678, 8.203], [1.872, 5.429, 5.376], [10.202, 9.527, 8.834], [5.679, 7.827, 7.034], [5.212, 0.015, 10.697], [5.149, 3.364, 6.103], [10.038, 2.383, 5.709], [9.385, 9.998, 7.553], [8.171, 4.303, 7.531], [5.798, 0.552, 6.548], [2.667, 10.12, 10.359], [9.48, 3.697, 8.279], [8.848, 3.365, 5.17], [9.213, 2.898, 9.675], [4.233, 8.568, 6.839], [6.767, 9.992, 10.471], [6.974, 4.776, 11.288], [7.244, 10.468, 6.169], [8.555, 5.945, 5.399], [9.135, 7.288, 6.118], [2.708, 6.038, 12.454], [5.181, 2.304, 8.895], [8.223, 7.359, 7.477], [0.26, 7.228, 6.296], [1.817, 6.752, 6.332], [8.934, 8.699, 5.317], [9.324, 1.392, 10.322], [0.832, 1.345, 23.394], [4.921, 4.934, 19.701], [3.426, 3.095, 22.309], [4.888, 8.204, 19.48], [8.675, 6.595, 22.286], [0.918, 3.123, 20.1], [2.31, 4.844, 22.014], [8.883, 4.885, 18.192], [7.555, 4.846, 22.001], [9.946, 8.668, 16.439], [4.797, 3.099, 23.783], [7.239, 10.09, 23.819], [6.091, 1.344, 23.405], [8.924, 1.306, 18.247], [3.427, 6.597, 22.306], [7.669, 3.18, 18.433], [8.673, 10.095, 22.285], [1.984, 3.093, 23.83], [8.915, 3.124, 20.105], [6.214, 2.91, 19.853], [9.01, 8.372, 18.294], [6.092, 4.845, 23.403], [10.041, 3.095, 23.761], [0.836, 4.843, 23.396], [4.91, 1.502, 14.482], [0.945, 4.486, 17.908], [4.045, 7.408, 17.633], [4.836, 1.351, 21.824], [4.837, 8.345, 21.822], [7.24, 6.595, 23.817], [1.982, 6.596, 23.823], [3.443, 4.875, 18.299], [7.556, 8.344, 21.998], [10.084, 1.348, 21.804], [6.413, 8.338, 18.004], [0.234, 0.012, 16.085], [10.084, 8.349, 21.806], [8.167, 2.952, 16.449], [3.619, 10.132, 16.619], [6.093, 8.343, 23.401], [5.504, 7.224, 15.972], [7.24, 3.096, 23.819], [0.836, 8.346, 23.394], [6.186, 6.662, 19.941], [3.425, 10.098, 22.306], [4.796, 10.098, 23.778], [2.083, 5.664, 15.702], [1.981, 10.096, 23.827], [7.589, 6.562, 18.497], [8.984, 6.591, 20.153], [5.044, 1.351, 19.681], [6.385, 4.819, 18.281], [10.042, 6.596, 23.76], [4.796, 6.597, 23.782], [1.011, 6.554, 19.543], [7.642, 10.034, 18.496], [3.931, 2.061, 17.944], [2.047, 6.37, 17.542], [9.26, 7.843, 14.788], [10.322, 4.856, 19.669], [8.673, 3.096, 22.286], [10.32, 1.346, 19.736], [2.308, 1.348, 22.011], [10.084, 4.844, 21.808], [3.621, 10.052, 19.668], [2.311, 8.349, 22.013], [4.834, 4.85, 21.823], [0.898, 10.069, 19.773], [10.04, 10.101, 23.76], [7.555, 1.345, 22.008], [3.733, 6.642, 20.227], [10.454, 8.254, 19.742], [3.686, 3.054, 20.216], [7.56, 2.527, 12.465], [3.498, 1.23, 12.29], [6.12, 10.108, 19.861], [8.141, 8.972, 13.579], [9.311, 5.192, 15.797], [7.442, 6.474, 16.45], [1.33, 1.502, 18.178], [3.408, 5.467, 14.29], [9.157, 1.258, 15.952], [2.256, 10.22, 18.117], [5.527, 6.945, 11.623], [3.931, 7.507, 14.568], [4.793, 1.166, 16.396], [5.123, 3.246, 12.392], [3.776, 1.954, 9.655], [8.202, 9.991, 16.466], [8.891, 10.122, 20.177], [6.378, 8.456, 14.461], [2.347, 3.215, 18.629], [7.884, 0.633, 10.227], [4.639, 8.566, 12.757], [6.286, 1.149, 17.746]]}, "structure_after_r2SCAN": {"cell_angstrom": [10.5, 10.5, 29.0], "elements": "O O O O O Si Si O O O O O O O Si O O Si O O O Si Si Si Si O O Si O O O Si O Si O O O O O O O Si O O O Si O Si O O Si Si O O Si O Si O O Si Si O O O Si O Si O O Si O Si Hf Hf Hf Hf Hf O O O O Hf O O Hf O Hf Hf Hf O O O O Hf O Hf O O O O O O O O O O O O O O O Hf Hf O Hf O Hf O O O Hf O Hf O O O O Hf O Hf O Hf Hf Hf O O O O O O O O O Hf O O O O Sn Nd O O Sn Sn Sn O O Sn O O O O O Sn O Nd O", "tags": "11101111001111100001111010001011000001101101100001000001001011000110000121212121212221212211122211122221221121121221221211112211111121221221221111111111111111111111111", "positions_angstrom": [[-0.498, 6.347, 16.642], [9.522, 8.857, 12.24], [2.046, 4.932, 10.008], [6.349, 4.383, 5.651], [6.775, 9.01, 9.147], [9.53, 7.671, 11.169], [1.807, 6.221, 11.013], [2.857, 3.379, 13.832], [3.03, 7.819, 6.004], [0.044, 4.913, 8.382], [10.374, 0.413, 9.665], [8.275, 0.384, 13.849], [8.1, 6.931, 11.316], [4.836, 5.272, 15.118], [3.662, 0.76, 10.65], [4.617, 9.996, 6.172], [5.6, 1.878, 5.658], [1.66, 4.864, 8.438], [2.139, 3.711, 7.406], [0.231, 6.562, 11.239], [6.717, 9.299, 11.879], [6.394, 3.297, 11.557], [2.459, 8.824, 9.306], [7.954, 4.515, 5.916], [6.702, 6.266, 10.815], [3.749, 8.804, 8.353], [10.024, 2.492, 7.337], [2.183, 3.877, 5.785], [6.127, 2.698, 10.071], [4.959, 3.397, 7.731], [9.748, 1.58, 11.855], [8.77, 1.79, 13.114], [3.728, 3.622, 5.355], [8.817, 10.15, 6.052], [9.662, 0.844, 5.32], [1.021, 2.878, 5.19], [1.15, 9.013, 8.35], [0.835, 8.134, 17.498], [6.553, 6.42, 9.195], [2.187, 6.271, 7.843], [9.49, 2.488, 14.386], [3.939, 2.395, 13.207], [5.723, 0.973, 8.13], [9.566, 8.338, 9.683], [2.456, 7.578, 10.337], [6.803, 7.678, 8.203], [1.872, 5.429, 5.376], [10.202, 9.527, 8.834], [5.679, 7.827, 7.034], [5.128, 0.052, 10.604], [5.149, 3.364, 6.103], [10.038, 2.383, 5.709], [9.385, 9.998, 7.553], [8.171, 4.303, 7.531], [5.798, 0.552, 6.548], [2.612, 10.079, 10.341], [9.48, 3.697, 8.279], [8.848, 3.365, 5.17], [9.177, 2.885, 9.659], [4.233, 8.568, 6.839], [6.672, 10.003, 10.425], [6.96, 4.749, 11.284], [7.244, 10.468, 6.169], [8.555, 5.945, 5.399], [9.135, 7.288, 6.118], [2.603, 5.999, 12.362], [5.137, 2.291, 8.882], [8.223, 7.359, 7.477], [0.26, 7.228, 6.296], [1.817, 6.752, 6.332], [8.934, 8.699, 5.317], [9.272, 1.385, 10.323], [0.227, 1.034, 23.09], [4.4, 4.647, 19.399], [2.821, 2.784, 22.005], [4.304, 7.923, 19.152], [8.069, 6.284, 21.982], [0.365, 2.835, 19.824], [1.705, 4.533, 21.709], [8.353, 4.539, 17.912], [6.95, 4.535, 21.697], [9.498, 8.25, 16.224], [4.192, 2.788, 23.478], [6.634, 9.778, 23.515], [5.486, 1.032, 23.101], [8.452, 0.995, 17.954], [2.822, 6.286, 22.002], [7.099, 2.863, 18.152], [8.067, 9.784, 21.981], [1.378, 2.782, 23.526], [8.336, 2.792, 19.81], [5.625, 2.615, 19.55], [8.495, 8.057, 18.044], [5.486, 4.534, 23.098], [9.436, 2.784, 23.457], [0.231, 4.532, 23.092], [4.71, 1.466, 14.333], [0.433, 4.185, 17.607], [3.55, 7.161, 17.361], [4.231, 1.04, 21.519], [4.232, 8.034, 21.518], [6.635, 6.284, 23.512], [1.377, 6.284, 23.518], [2.941, 4.575, 17.992], [6.951, 8.033, 21.694], [9.478, 1.037, 21.5], [5.906, 8.064, 17.672], [-0.091, -0.368, 16.068], [9.479, 8.038, 21.502], [7.67, 2.622, 16.178], [3.064, 9.939, 16.197], [5.488, 8.031, 23.096], [5.171, 7.124, 15.757], [6.634, 2.785, 23.514], [0.23, 8.035, 23.089], [5.622, 6.385, 19.603], [2.82, 9.787, 22.001], [4.19, 9.787, 23.473], [1.638, 5.568, 15.434], [1.376, 9.785, 23.522], [7.089, 6.238, 18.215], [8.427, 6.263, 19.862], [4.468, 1.027, 19.389], [5.875, 4.523, 17.982], [9.437, 6.285, 23.456], [4.191, 6.286, 23.478], [0.461, 6.229, 19.31], [7.12, 9.717, 18.211], [3.435, 1.821, 17.64], [1.565, 6.084, 17.319], [8.919, 7.553, 14.486], [9.779, 4.545, 19.386], [8.068, 2.785, 21.982], [9.807, 1.05, 19.471], [1.703, 1.036, 21.707], [9.479, 4.532, 21.504], [3.043, 9.786, 19.206], [1.706, 8.038, 21.708], [4.229, 4.539, 21.519], [0.33, 9.764, 19.41], [9.435, 9.79, 23.455], [6.95, 1.034, 21.703], [3.159, 6.346, 19.91], [9.934, 7.939, 19.483], [3.105, 2.739, 19.924], [7.463, 2.53, 12.497], [3.348, 1.267, 12.15], [5.564, 9.79, 19.556], [7.882, 8.884, 13.465], [8.847, 4.763, 15.598], [7.076, 6.257, 16.181], [0.806, 1.262, 17.908], [3.104, 5.378, 14.188], [8.827, 0.96, 15.855], [1.626, 9.954, 17.634], [5.394, 6.823, 11.518], [3.645, 7.429, 14.395], [4.317, 0.918, 16.139], [5.009, 3.274, 12.37], [3.685, 1.936, 9.541], [7.83, 9.677, 16.171], [8.314, 9.836, 19.885], [6.066, 8.382, 14.28], [1.824, 2.932, 18.343], [7.83, 0.62, 10.263], [4.429, 8.419, 12.58], [5.802, 0.843, 17.487]]}, "notes_on_the_results": {"known_limit": "Where our DFT code holds a lanthanide's 4f shell in the core, it uses pslibrary's PAW files with an added f projector. That projector was set by agreement with VASP, so a repeat in VASP isn't wholly independent. "}, "run_times": ["melt and quench of 2 cells with the learned potential PET-MAD, 64 runs (167 atoms): 2,183 to 5,127 s each on 4 vCPUs (AMD EPYC, Intel Xeon).", "r²SCAN relaxation in our DFT code, 128 runs (167 atoms): 126 to 1,354 s each on 16 vCPUs (AMD EPYC, Intel Xeon).", "HSE06 single point in our DFT code, 3 runs (167 atoms): 932 to 1,155 s each on 16 vCPUs (Intel Xeon)."]}